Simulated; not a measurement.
{"formula": "CaIn2P2", "space_group": "P6_3/mmc", "property": "Seebeck coefficient against doping and temperature", "of": {"carriers": "holes"}, "method": {"name": "Boltzmann equation at a constant relaxation time, on HSE06's bands with spin–orbit coupling", "program": "The DFT code and BoltzTraP2 26.3.1", "known_error": "In our tests on 16 doped crystals with gaps under 1 eV in r²SCAN, it missed 66 measured coefficients by 20 μV/K in the median, and nine in ten by under 70. Our tests had bands that were fitted to HSE06's levels at fewer k-points. Our checks add no k-points between the lines that a note describes, so a value can occasionally be off by several times what they show, above all where many bands cross near an edge, as in a supercell."}, "notes": ["Each mass is that of one parabolic band with as many holes and the same conductivity or Seebeck coefficient.", "The values without an axis are for grains of all orientations side by side.", "While one sign of carrier conducts, the coefficient depends on how the relaxation time changes with energy, and not on its length. The second set of values has scattering in proportion to the density of states, which in doped crystals missed measurements by more, nearly always falling short, and sometimes had the wrong sign.", "The highest power factor is sought among the dopings of 10¹⁷ to 10²¹ per cm³ that give the coefficient the carriers' own sign, and leave the Fermi level within 0.5 eV of the gap.", "Doping only moves the Fermi level in the static crystal's bands, which is crude at 10²¹ per cm³. Phonon drag and polarons are left out, and whether the crystal can be so doped or so heated isn't calculated."], "caution": "Some of these results are doubtful; see the notes after them.", "values": {"net_doping_per_cm3": [1e+18, 1e+19, 1e+20, 1e+21], "seebeck_coefficient_microvolt_per_K": {"300 K": [360, 173, 49, null], "600 K": [448, 254, 94, null], "900 K": [500, 306, 132, null]}, "seebeck_coefficient_with_scattering_by_density_of_states_microvolt_per_K": {"300 K": [316, 133, 25, null], "600 K": [399, 206, 55, null], "900 K": [448, 254, 83, null]}, "seebeck_coefficient_by_axis_microvolt_per_K": {"a": {"300 K": [374, 187, 58, null], "600 K": [468, 274, 109, null], "900 K": [518, 328, 150, null]}, "c": {"300 K": [356, 169, 46, null], "600 K": [442, 249, 89, null], "900 K": [494, 300, 125, null]}}, "conductivity_over_relaxation_time_1e18_per_ohm_m_s": {"300 K": [0.13, 1.2, 9.8, null], "600 K": [0.11, 1.1, 9.5, null], "900 K": [0.1, 1.0, 9.0, null]}, "conductivity_over_relaxation_time_by_axis_1e18_per_ohm_m_s": {"a": {"300 K": [0.036, 0.36, 3.7, null], "600 K": [0.037, 0.37, 3.7, null], "900 K": [0.037, 0.37, 3.6, null]}, "c": {"300 K": [0.31, 3.0, 22, null], "600 K": [0.27, 2.6, 21, null], "900 K": [0.24, 2.3, 20, null]}}, "undoped_seebeck_coefficient_microvolt_per_K": {"600 K": 111, "900 K": 70}, "undoped_seebeck_coefficient_with_scattering_by_density_of_states_microvolt_per_K": {"600 K": 518, "900 K": 431}, "undoped_seebeck_coefficient_by_axis_microvolt_per_K": {"a": {"600 K": -479, "900 K": -358}, "c": {"600 K": 485, "900 K": 371}}, "undoped_conductivity_over_relaxation_time_1e18_per_ohm_m_s": {"600 K": 0.0001, "900 K": 0.0073}, "undoped_conductivity_over_relaxation_time_by_axis_1e18_per_ohm_m_s": {"a": {"600 K": 6e-05, "900 K": 0.0045}, "c": {"600 K": 0.00019, "900 K": 0.013}}, "undoped_carriers_of_each_sign_per_cm3": {"600 K": 510000000000000.0, "900 K": 4.1e+16}, "fermi_level_below_the_valence_band_top_eV": {"300 K": [-0.04, 0.03, 0.19, null], "600 K": [-0.15, -0.02, 0.18, null], "900 K": [-0.27, -0.08, 0.16, null]}, "conductivity_mass_in_electron_masses": {"300 K": [0.22, 0.23, 0.29, null], "600 K": [0.25, 0.25, 0.3, null], "900 K": [0.27, 0.28, 0.31, null]}, "seebeck_mass_in_electron_masses": {"300 K": [0.35, 0.35, 0.36, null], "600 K": [0.35, 0.35, 0.36, null], "900 K": [0.36, 0.36, 0.37, null]}, "highest_power_factor_over_relaxation_time_1e10_W_per_m_K2_s": {"300 K": 3.8, "600 K": 9.3, "900 K": 16}, "doping_at_that_power_factor_per_cm3": {"300 K": 1e+19, "600 K": 4e+19, "900 K": 8e+19}, "seebeck_coefficient_at_that_power_factor_microvolt_per_K": {"300 K": 145, "600 K": 147, "900 K": 147}, "gap_of_these_bands_eV": 1.12}, "structure": {"cell": {"a": 4.048, "c": 17.479}, "sites": [["Ca", "2a", 0, 0, 0], ["In", "4f", "1/3", "2/3", 0.1701], ["P", "4f", "1/3", "2/3", 0.6027]], "relaxed_in": "r²SCAN", "starting_structure": "a measured one from the Crystallography Open Database"}, "ground_state": {"method": "r²SCAN", "program": "dft", "energy_above_hull_meV_per_atom": 0, "magnetic_order": "none"}, "notes_on_the_results": {"notes": ["HSE06's levels were calculated at every k-point. A rough fit to them, from r²SCAN's bands, served only to choose the first of those k-points.", "The bands have a gap of 1.12 eV, against a gap of 0.84 eV in r²SCAN with spin–orbit coupling.", "The sums count the calculated bands' states within 1.2 eV of the band edges, with BoltzTraP2's limit on the Fermi function's argument (fd._FD_XMAX) set to 60. For the second set, our script finds the mean squared velocity at each energy in bins of 0.005 meV, on up to eight randomly shifted k-meshes.", "BoltzTraP2 interpolated the bands from 216 k-points that symmetry leaves distinct, and misses further points near the edges by about 2 meV. The crystal's lattice planes lie up to 17.5 Å apart, so each k-point near a band edge was put on a line of 12 across the zone, at right angles to those planes. As a check, the sums were repeated with lines of half as many, and with a Fourier series that is smoother from one line to the next, each time with other random shifts. That changes the given tables of Seebeck coefficients and conductivities by 5% or less, with a coefficient's size taken as at least 86 μV/K and at most 500.", "The undoped values hang on the gap, and the coefficient above all on the assumption that electrons and holes have the same relaxation time. At 600 and 900 K they hold only for a perfect crystal, since a real one's defects can outnumber so few carriers. At 300 K so few carriers cross the gap that they aren't given.", "A null Seebeck coefficient at one doping is where the Fermi level would lie over 0.5 eV beyond the gap, which wasn't calculated.", "The remaining notes are on the crystal's structure and ground state.", "At its size, the gap in r²SCAN is typically 20 to 40% too narrow, by our tests, and can be under half the real one."]}, "run_times": {"this_property": ["r²SCAN+SOC single point with band energies, 6 runs (10 atoms, 98 k-points): from 9 s (bands at 4 k-points) to 28 s (bands at 76 k-points) on 16 vCPUs (AMD EPYC), summing to 85 s.", "Gaussian-process model of a hybrid's correction to the bands, 4 runs: 1 to 2 s each on 4 vCPUs (AMD EPYC), summing to 5 s.", "HSE06+SOC single point with band energies, 5 runs (10 atoms, 16 k-points, light settings): from 2.4 min (bands at 23 k-points) to 15 min (bands at 130 k-points) on 16 vCPUs, summing to 37 min.", "BoltzTraP2, band interpolation and Boltzmann transport, 3 runs (10 atoms, 12 bands): from 20 s (162 irreducible k-points) to 26 s (216 irreducible k-points) on 4 vCPUs (AMD EPYC), summing to 66 s.", "Together these used 10 vCPU-hours."]}}